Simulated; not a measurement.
{"formula": "RbTlSiTeSe2", "space_group": "C2/m", "property": "electric field gradients and quadrupole couplings", "method": {"name": "r²SCAN+rVV10", "program": "dft", "known_error": "In our tests on 74 crystals, 83 quadrupole couplings of various elements lay typically 10% from the measured ones, and within 25% four times in five, though small ones can be far off."}, "notes": ["The gradients are for atoms at rest. Vzz is the tensor's principal value of largest size. A coupling is the size of eQVzz/h, for the isotope's tabulated quadrupole moment Q (Stone, IAEA, INDC(NDS)-0833, 2021). A site's number counts its element's sites in the structure's order.", "Spin–orbit coupling is left out, which can move the gradients at and beside Tl and Te. In our tests it moved some heavy elements' by next to nothing, and Bi's in Bi₂Se₃ by over half.", "We haven't compared a gradient at Tl with measurement, so the known error doesn't cover it.", "The remaining notes are on the crystal's structure and ground state.", "The gap in r²SCAN+rVV10 is typically 20 to 30% too narrow, by our tests."], "caution": "Some of these results are doubtful; see the notes after them.", "structure": {"cell": {"a": 13.272, "b": 7.273, "c": 9.677, "beta": 122.07}, "sites": [["Rb", "4i", 0.1877, 0, 0.8227], ["Tl", "4i", 0.394, 0, 0.6015], ["Si", "4i", 0.1246, 0, 0.1985], ["Te", "4g", 0, 0.2576, 0], ["Se", "4i", 0.1172, 0, 0.4231], ["Se", "4i", 0.3085, 0, 0.2425]], "relaxed_in": "r²SCAN+rVV10", "starting_structure": "a calculated one from the Open Quantum Materials Database"}, "values": {"sites": {"Rb": {"Vzz_1e21_V_per_m2": 2.31, "asymmetry": 0.93, "Vzz_axis": "at 54° to its shortest bond (to Se)", "isotope": "87Rb", "quadrupole_coupling_size_MHz": 7.45, "highest_NQR_line_MHz": 4.23}, "Tl": {"Vzz_1e21_V_per_m2": 15.3, "asymmetry": 0.99}, "Si": {"Vzz_1e21_V_per_m2": -2.12, "asymmetry": 0.99}, "Te": {"Vzz_1e21_V_per_m2": -44.3, "asymmetry": 0.68}, "Se1": {"Vzz_1e21_V_per_m2": 24.7, "asymmetry": 0.08}, "Se2": {"Vzz_1e21_V_per_m2": 27.3, "asymmetry": 0.31}}}, "ground_state": {"method": "r²SCAN+rVV10", "program": "dft", "energy_above_hull_meV_per_atom": 43, "magnetic_order": "none"}, "notes_on_the_results": {"notes": ["Where the asymmetry is near 1, Vzz's sign and axis say little."]}, "run_times": {"this_property": ["r²SCAN+rVV10 single point with electric field gradients (12 atoms, 100 k-points): 12 s on 16 vCPUs (Intel Xeon)."]}}